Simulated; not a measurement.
{"formula": "CaRhPdGe2", "space_group": "I-4m2", "property": "electric field gradients and quadrupole couplings", "method": {"name": "r²SCAN", "program": "our DFT code", "known_error": "In our tests on 74 crystals, 83 quadrupole couplings of various elements lay typically 10% from the measured ones, and within 25% four times in five, though small ones can be far off."}, "notes": ["The gradients are for atoms at rest. Vzz is the tensor's principal value of largest size. A coupling is the size of eQVzz/h, for the isotope's tabulated quadrupole moment Q (Stone, IAEA, INDC(NDS)-0833, 2021).", "The gradient at Pd is what is left of large parts that cancel. In our repeats of gradients over 0.3 × 10²¹ V/m² that passed our other checks, our DFT code's and VASP's sizes differed by over a quarter at 3 of 36 sites of Pd and 12 of 55 of Pt."], "caution": "Some of these results are doubtful; see the notes after them.", "structure": {"cell": {"a": 4.178, "c": 10.411}, "sites": [["Ca", "2a", 0, 0, 0], ["Rh", "2c", 0, 0.5, 0.25], ["Pd", "2d", 0, 0.5, 0.75], ["Ge", "4e", 0, 0, 0.3773]], "relaxed_in": "r²SCAN", "starting_structure": "a calculated one from the Alexandria database"}, "values": {"sites": {"Ca": {"Vzz_1e21_V_per_m2": -0.98, "asymmetry": 0.0, "Vzz_axis": "along c", "isotope": "43Ca", "quadrupole_coupling_size_MHz": 0.967, "highest_NQR_line_MHz": 0.207}, "Rh": {"Vzz_1e21_V_per_m2": -2.74, "asymmetry": 0.0}, "Pd": {"Vzz_1e21_V_per_m2": 1.87, "asymmetry": 0.0, "isotope": "105Pd", "quadrupole_coupling_size_MHz": 29.8, "highest_NQR_line_MHz": 8.94}, "Ge": {"Vzz_1e21_V_per_m2": -3.76, "asymmetry": 0.85, "isotope": "73Ge", "quadrupole_coupling_size_MHz": 17.8, "highest_NQR_line_MHz": 2.79}}}, "ground_state": {"method": "r²SCAN", "program": "our DFT code", "energy_above_hull_meV_per_atom": 31, "magnetic_order": "none"}, "notes_on_the_results": {"notes": ["At Rh, Pd and Ge, a coarser mesh of k-points may change the gradient by up to a quarter, or by 0.04 × 10²¹ V/m² where it is small.", "Where the asymmetry is near 1, Vzz's sign and axis say little."]}, "run_times": {"this_property": ["Our DFT code, r²SCAN single point with electric field gradients, 2 runs (5 atoms): 23 s (2,025 k-points) and 47 s (4,608 k-points) on 4 vCPUs (AMD EPYC)."]}}